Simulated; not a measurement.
{"material": "amorphous GeO₂ on InAs", "family": "amorphous insulators on silicon, germanium and other cubic channels", "design": {"channel": "InAs", "host": "Ge", "guest": null, "share": 0.4, "nitrogen": 0}, "what": "one periodic stack of amorphous GeO₂ and InAs(001), with two interfaces", "formula": "In48As40Ge57O126", "method": "A stack is periodic, with two abrupt interfaces on InAs(001), and has no native oxide, interlayer, hydrogen or fixed charge. Both of the channel's faces end in In. The insulator has just enough extra anions to take the electrons of the faces' cut bonds. The insulator was melted and quenched between the faces by the learned potential PET-MAD, with every mass set to 25 u, under restraints that keep the channel whole, its back bonds free of anions, the anions apart and the film unpolarised. Then r²SCAN relaxed it for up to about eight steps at one k-point, with the channel's inner planes held, and lined up the two sides by the potentials at their atoms. The insulator's edges are medians over 6 cells of the glass alone, which PET-MAD quenched and r²SCAN relaxed. They are from PBE0 with 1/ε∞ of exact exchange, in one snapshot of PET-MAD's zero-point and 300 K vibrations. The channel's edges are HSE06's at r²SCAN's lattice, with the valence edge raised as spin–orbit coupling raises r²SCAN's. The code is our DFT code, but for the channel's lattice and spin–orbit shift and the glass's ε∞, which are VASP's.", "check_against_measurements": {"summary": "This method failed its check, against internal photoemission from one group on 12 channels and photoemission from seven groups on silicon. Between channels, a change in the insulator's conduction edge over the channel's valence edge was 0.68 eV off (root mean square), where 0.5 was allowed and predicting no change gives 0.70. A change of insulator was 0.69 eV off for electrons, against 0.64, and 0.87 for holes, against 0.92. Without silica, both were about twice as far off as predicting no change. Against internal photoemission, the conduction edges of insulators other than silica lay 0.5 eV too low on silicon, on average, and 0.5 eV too high on germanium. Barriers for holes were 0.7 eV too high on average, and Al₂O₃'s and HfO₂'s on silicon 0.9 to 2.3 eV too high. Nine of the alloy channels weren't compared, SiGe among them. The channel's gap, which the barrier for electrons subtracts, is unchecked, as are the density, the permittivity and the bonds.", "properties": {}}, "caveats": ["The potential feels no long-range field, and it sets where the ions near the interface end up, and so the interface's dipole. Melting eight pairs again in r²SCAN moved their mean barriers by up to 0.7 eV, and the standard errors leave that out.", "A stack has a gap if r²SCAN gives it over 0.3 eV at its one k-point. The others are averaged in, and the mean is unsound if they are the majority.", "By our own rule, a cell is partly crystallised if its cations' strongest Bragg peak is over half a perfect crystal's. Glassy ones have 0.15 to 0.4 of it, and some lie between.", "The hybrid's gaps of these glasses can miss those of real films by about 2 eV either way. Silica's is 9.9 eV against a measured 8.9 (Afanas'ev and Stesmans, 2000)."], "this_stack": {"electron_barrier_ev": 2.132, "hole_barrier_ev": 4.276, "r2scan_gap_at_one_k_point_ev": 1.227}, "mean_of_all_stacks": {"electron_barrier_ev": 2.138, "hole_barrier_ev": 4.271, "percent_with_a_gap": 90.0}, "partly_crystallised": false, "strongest_bragg_peak_of_the_cations": 0.175, "mean_atom_of_the_channel_faces": {"bonds_to_insulator_anions": 2.562, "bonds_to_insulator_cations": 0.062, "bonds_along_the_face": 0.0, "share_with_under_four_bonds": 0.0}, "largest_force_left_ev_angstrom": 0.116, "quench_ps": 14.4, "structure_from_learned_potential": {"lattice_angstrom": [[12.219, 0.0, 0.0], [0.0, 12.219, 0.0], [0.0, 0.0, 35.737]], "sites_fractional": [["In", 0.042, 0.0479, 0.4319], ["In", 0.2588, 0.2612, 0.44], ["In", 0.0263, 0.5264, 0.4254], ["In", 0.2456, 0.7741, 0.4192], ["In", 0.4957, 0.0042, 0.4175], ["In", 0.7443, 0.2403, 0.4244], ["In", 0.5318, 0.5129, 0.4263], ["In", 0.7746, 0.7314, 0.4293], ["As", 0.1354, 0.3734, 0.3897], ["As", 0.3695, 0.1424, 0.3824], ["As", 0.1224, 0.9014, 0.3796], ["As", 0.3797, 0.6277, 0.3881], ["As", 0.632, 0.3784, 0.3815], ["As", 0.8774, 0.1186, 0.3858], ["As", 0.6352, 0.8662, 0.3884], ["As", 0.8869, 0.6261, 0.3792], ["In", 0.0009, 0.2512, 0.3439], ["In", 0.2591, 0.0103, 0.3396], ["In", 0.007, 0.7613, 0.3406], ["In", 0.2545, 0.5003, 0.3435], ["In", 0.5019, 0.2539, 0.3408], ["In", 0.7497, 0.9968, 0.3426], ["In", 0.5037, 0.752, 0.343], ["In", 0.7547, 0.5047, 0.3399], ["As", 0.125, 0.125, 0.2992], ["As", 0.375, 0.375, 0.2992], ["As", 0.125, 0.625, 0.2992], ["As", 0.375, 0.875, 0.2992], ["As", 0.625, 0.125, 0.2992], ["As", 0.875, 0.375, 0.2992], ["As", 0.625, 0.625, 0.2992], ["As", 0.875, 0.875, 0.2992], ["In", 0.0, 0.0, 0.2564], ["In", 0.25, 0.25, 0.2564], ["In", 0.0, 0.5, 0.2564], ["In", 0.25, 0.75, 0.2564], ["In", 0.5, 0.0, 0.2564], ["In", 0.75, 0.25, 0.2564], ["In", 0.5, 0.5, 0.2564], ["In", 0.75, 0.75, 0.2564], ["As", 0.125, 0.375, 0.2137], ["As", 0.375, 0.125, 0.2137], ["As", 0.125, 0.875, 0.2137], ["As", 0.375, 0.625, 0.2137], ["As", 0.625, 0.375, 0.2137], ["As", 0.875, 0.125, 0.2137], ["As", 0.625, 0.875, 0.2137], ["As", 0.875, 0.625, 0.2137], ["In", 0.0, 0.25, 0.171], ["In", 0.25, 0.0, 0.171], ["In", 0.0, 0.75, 0.171], ["In", 0.25, 0.5, 0.171], ["In", 0.5, 0.25, 0.171], ["In", 0.75, 0.0, 0.171], ["In", 0.5, 0.75, 0.171], ["In", 0.75, 0.5, 0.171], ["As", 0.125, 0.125, 0.1282], ["As", 0.375, 0.375, 0.1282], ["As", 0.125, 0.625, 0.1282], ["As", 0.375, 0.875, 0.1282], ["As", 0.625, 0.125, 0.1282], ["As", 0.875, 0.375, 0.1282], ["As", 0.625, 0.625, 0.1282], ["As", 0.875, 0.875, 0.1282], ["In", 0.9886, 0.0128, 0.0887], ["In", 0.2482, 0.2514, 0.0852], ["In", 0.9913, 0.5091, 0.0862], ["In", 0.2502, 0.7487, 0.0893], ["In", 0.5101, 0.9914, 0.0841], ["In", 0.7319, 0.2666, 0.0849], ["In", 0.4934, 0.5081, 0.0861], ["In", 0.7504, 0.75, 0.083], ["As", 0.1169, 0.3822, 0.0459], ["As", 0.3809, 0.1265, 0.0441], ["As", 0.1218, 0.8815, 0.0536], ["As", 0.3741, 0.6391, 0.0449], ["As", 0.6169, 0.4004, 0.0384], ["As", 0.8701, 0.144, 0.0466], ["As", 0.6462, 0.8872, 0.0389], ["As", 0.8897, 0.639, 0.0393], ["In", 0.9715, 0.2834, 0.0007], ["In", 0.2593, 0.9806, 0.0098], ["In", 0.0339, 0.7771, 0.9977], ["In", 0.2374, 0.5177, 0.0065], ["In", 0.4783, 0.2733, 0.0009], ["In", 0.8237, 0.0234, 0.9892], ["In", 0.5114, 0.7638, 0.0018], ["In", 0.7455, 0.5392, 0.9949], ["O", 0.8655, 0.5701, 0.7806], ["O", 0.0775, 0.318, 0.7788], ["Ge", 0.3578, 0.6633, 0.5988], ["O", 0.3339, 0.7003, 0.918], ["Ge", 0.5166, 0.9905, 0.8236], ["O", 0.5617, 0.2558, 0.9522], ["Ge", 0.1248, 0.2724, 0.8222], ["O", 0.4442, 0.7202, 0.7423], ["Ge", 0.0372, 0.5389, 0.5839], ["Ge", 0.6877, 0.9242, 0.6672], ["O", 0.6871, 0.7454, 0.5137], ["O", 0.9244, 0.5924, 0.8586], ["Ge", 0.8058, 0.4698, 0.7507], ["O", 0.4102, 0.2925, 0.4659], ["Ge", 0.7288, 0.3923, 0.8226], ["O", 0.3214, 0.3354, 0.9844], ["O", 0.6492, 0.6278, 0.4522], ["O", 0.0079, 0.5906, 0.7207], ["Ge", 0.9618, 0.3647, 0.6376], ["O", 0.8735, 0.387, 0.8259], ["Ge", 0.1285, 0.6638, 0.4858], ["Ge", 0.4169, 0.9279, 0.9371], ["O", 0.8617, 0.2717, 0.6231], ["Ge", 0.2743, 0.9461, 0.7956], ["O", 0.2657, 0.2707, 0.8284], ["Ge", 0.081, 0.1663, 0.6797], ["O", 0.9949, 0.2031, 0.4538], ["Ge", 0.977, 0.4853, 0.8329], ["O", 0.2346, 0.3537, 0.5577], ["Ge", 0.0154, 0.7522, 0.6417], ["O", 0.0682, 0.144, 0.8306], ["O", 0.0996, 0.685, 0.4373], ["O", 0.4006, 0.9089, 0.8156], ["O", 0.2709, 0.7504, 0.6223], ["O", 0.7108, 0.6415, 0.5935], ["O", 0.9048, 0.4877, 0.6526], ["O", 0.3013, 0.9341, 0.9081], ["O", 0.0319, 0.1479, 0.5308], ["O", 0.4884, 0.6593, 0.6191], ["Ge", 0.6733, 0.12, 0.5377], ["Ge", 0.5982, 0.8479, 0.5301], ["O", 0.1288, 0.7729, 0.9121], ["O", 0.2757, 0.0861, 0.7835], ["Ge", 0.5062, 0.1917, 0.4752], ["Ge", 0.0049, 0.6813, 0.8873], ["O", 0.3481, 0.3094, 0.6268], ["Ge", 0.2007, 0.6479, 0.9308], ["O", 0.7759, 0.5482, 0.7111], ["O", 0.0319, 0.7354, 0.512], ["Ge", 0.0598, 0.1216, 0.9314], ["O", 0.9906, 0.7966, 0.8578], ["O", 0.8947, 0.0676, 0.5899], ["Ge", 0.2521, 0.7525, 0.6704], ["O", 0.4655, 0.9657, 0.7376], ["O", 0.2208, 0.1527, 0.671], ["Ge", 0.6083, 0.7305, 0.6093], ["Ge", 0.3007, 0.0021, 0.4735], ["O", 0.6597, 0.795, 0.6489], ["Ge", 0.5921, 0.125, 0.9371], ["Ge", 0.3728, 0.3923, 0.7423], ["Ge", 0.2251, 0.293, 0.9526], ["O", 0.4187, 0.2849, 0.7712], ["Ge", 0.6238, 0.8267, 0.8934], ["O", 0.2646, 0.8666, 0.7553], ["O", 0.0314, 0.0585, 0.6535], ["O", 0.9219, 0.9276, 0.5308], ["O", 0.686, 0.2617, 0.834], ["Ge", 0.5797, 0.1526, 0.6753], ["Ge", 0.9358, 0.0958, 0.8198], ["O", 0.9464, 0.4358, 0.9078], ["O", 0.6296, 0.1306, 0.7213], ["O", 0.8937, 0.5382, 0.4628], ["Ge", 0.7408, 0.1878, 0.8713], ["O", 0.5085, 0.6201, 0.9707], ["O", 0.0294, 0.1557, 0.7253], ["Ge", 0.3349, 0.396, 0.589], ["O", 0.9796, 0.864, 0.6142], ["O", 0.6329, 0.1145, 0.8899], ["O", 0.0234, 0.2234, 0.9], ["O", 0.0209, 0.7627, 0.7769], ["Ge", 0.7225, 0.2757, 0.6115], ["Ge", 0.969, 0.2548, 0.7541], ["O", 0.0697, 0.5427, 0.8002], ["O", 0.547, 0.4738, 0.4837], ["O", 0.6652, 0.4864, 0.8511], ["O", 0.4353, 0.0628, 0.4752], ["O", 0.2621, 0.7288, 0.4829], ["Ge", 0.07, 0.3598, 0.9054], ["O", 0.3463, 0.8521, 0.684], ["O", 0.1285, 0.5486, 0.5466], ["O", 0.4438, 0.1848, 0.6829], ["O", 0.5922, 0.0243, 0.6529], ["O", 0.1141, 0.786, 0.6755], ["O", 0.6948, 0.4209, 0.7761], ["O", 0.0741, 0.0031, 0.9044], ["O", 0.4937, 0.519, 0.902], ["Ge", 0.0328, 0.852, 0.8156], ["Ge", 0.4569, 0.4802, 0.5226], ["O", 0.7218, 0.6963, 0.9693], ["Ge", 0.324, 0.2515, 0.6707], ["Ge", 0.8975, 0.5853, 0.6882], ["O", 0.384, 0.8827, 0.9827], ["O", 0.0725, 0.929, 0.4707], ["Ge", 0.9692, 0.8538, 0.4917], ["O", 0.2172, 0.3427, 0.9062], ["Ge", 0.027, 0.2535, 0.4974], ["O", 0.8166, 0.9775, 0.6579], ["O", 0.1323, 0.5209, 0.4792], ["O", 0.3367, 0.7145, 0.5538], ["O", 0.9459, 0.9609, 0.8047], ["O", 0.6231, 0.0005, 0.7901], ["Ge", 0.9298, 0.991, 0.629], ["O", 0.7221, 0.4981, 0.9279], ["O", 0.3251, 0.4979, 0.5056], ["Ge", 0.6309, 0.5507, 0.8924], ["O", 0.807, 0.1333, 0.5205], ["O", 0.8909, 0.3616, 0.7348], ["O", 0.8918, 0.8686, 0.9744], ["O", 0.2084, 0.1015, 0.458], ["O", 0.6404, 0.6891, 0.881], ["O", 0.8958, 0.7111, 0.6655], ["O", 0.4585, 0.3961, 0.5622], ["O", 0.5291, 0.6028, 0.5361], ["Ge", 0.4174, 0.5923, 0.9354], ["O", 0.0662, 0.6444, 0.6148], ["O", 0.7516, 0.8618, 0.912], ["O", 0.1657, 0.9031, 0.8236], ["O", 0.6373, 0.9847, 0.5255], ["O", 0.0504, 0.4065, 0.602], ["O", 0.3437, 0.9082, 0.439], ["O", 0.0761, 0.3843, 0.8523], ["O", 0.4625, 0.1254, 0.8291], ["O", 0.8461, 0.1005, 0.8578], ["O", 0.2902, 0.5268, 0.9489], ["Ge", 0.1671, 0.9073, 0.9222], ["Ge", 0.3796, 0.5975, 0.7289], ["Ge", 0.1959, 0.4414, 0.5194], ["O", 0.1904, 0.1503, 0.954], ["O", 0.5747, 0.8347, 0.5779], ["O", 0.6467, 0.262, 0.6529], ["O", 0.1443, 0.654, 0.9774], ["Ge", 0.9189, 0.0655, 0.5421], ["O", 0.7423, 0.5181, 0.5216], ["Ge", 0.8246, 0.3923, 0.9281], ["O", 0.3079, 0.5308, 0.6031], ["Ge", 0.6044, 0.0018, 0.7417], ["O", 0.6749, 0.1659, 0.5843], ["O", 0.1116, 0.5811, 0.8985], ["Ge", 0.8398, 0.4339, 0.4892], ["O", 0.861, 0.8351, 0.4614], ["O", 0.4608, 0.0626, 0.9372], ["O", 0.3094, 0.5115, 0.7622], ["O", 0.1465, 0.9133, 0.9707], ["O", 0.902, 0.5469, 0.568], ["O", 0.523, 0.8335, 0.9286], ["O", 0.5841, 0.915, 0.8582], ["Ge", 0.8151, 0.7764, 0.9454], ["O", 0.8836, 0.1777, 0.7836], ["O", 0.6007, 0.1502, 0.4405], ["O", 0.8438, 0.387, 0.9767], ["O", 0.9603, 0.1276, 0.9667], ["O", 0.1588, 0.3179, 0.4917], ["O", 0.9241, 0.6959, 0.9284], ["Ge", 0.3873, 0.8493, 0.7305], ["O", 0.751, 0.344, 0.4689], ["O", 0.4669, 0.4832, 0.7186], ["O", 0.2875, 0.34, 0.707], ["O", 0.2824, 0.9337, 0.5166], ["Ge", 0.3428, 0.802, 0.5165], ["Ge", 0.9965, 0.6246, 0.7683], ["Ge", 0.7642, 0.5251, 0.5732], ["O", 0.479, 0.8241, 0.5029], ["O", 0.2858, 0.6297, 0.6931], ["Ge", 0.359, 0.1901, 0.8025], ["O", 0.5765, 0.2077, 0.5173], ["O", 0.9428, 0.3623, 0.5141], ["O", 0.045, 0.3019, 0.6699], ["O", 0.6782, 0.0494, 0.965], ["O", 0.7053, 0.4047, 0.5894], ["Ge", 0.6345, 0.6106, 0.5014], ["O", 0.6813, 0.9063, 0.7162], ["O", 0.0883, 0.352, 0.9596], ["O", 0.7786, 0.2715, 0.9091]]}, "structure_after_r2scan": {"lattice_angstrom": [[12.219, 0.0, 0.0], [0.0, 12.219, 0.0], [0.0, 0.0, 35.737]], "sites_fractional": [["In", 0.0385, 0.0338, 0.4326], ["In", 0.2547, 0.2457, 0.4405], ["In", 0.0173, 0.5118, 0.4238], ["In", 0.241, 0.7631, 0.4175], ["In", 0.4888, 0.9934, 0.4178], ["In", 0.7361, 0.2257, 0.4243], ["In", 0.5272, 0.5038, 0.4249], ["In", 0.7654, 0.725, 0.4293], ["As", 0.1328, 0.3616, 0.3898], ["As", 0.3663, 0.1353, 0.3829], ["As", 0.118, 0.8945, 0.3795], ["As", 0.3775, 0.6199, 0.3874], ["As", 0.6306, 0.3699, 0.3816], ["As", 0.8755, 0.1103, 0.3862], ["As", 0.6313, 0.861, 0.3884], ["As", 0.8811, 0.6213, 0.3797], ["In", 0.9962, 0.2452, 0.3439], ["In", 0.2541, 0.0054, 0.3397], ["In", 0.0013, 0.7556, 0.3407], ["In", 0.2489, 0.4941, 0.3436], ["In", 0.4976, 0.2494, 0.3409], ["In", 0.7463, 0.9936, 0.3425], ["In", 0.5001, 0.7478, 0.3428], ["In", 0.7505, 0.5003, 0.3401], ["As", 0.125, 0.125, 0.2992], ["As", 0.375, 0.375, 0.2992], ["As", 0.125, 0.625, 0.2992], ["As", 0.375, 0.875, 0.2992], ["As", 0.625, 0.125, 0.2992], ["As", 0.875, 0.375, 0.2992], ["As", 0.625, 0.625, 0.2992], ["As", 0.875, 0.875, 0.2992], ["In", 0.0, 0.0, 0.2564], ["In", 0.25, 0.25, 0.2564], ["In", 0.0, 0.5, 0.2564], ["In", 0.25, 0.75, 0.2564], ["In", 0.5, 0.0, 0.2564], ["In", 0.75, 0.25, 0.2564], ["In", 0.5, 0.5, 0.2564], ["In", 0.75, 0.75, 0.2564], ["As", 0.125, 0.375, 0.2137], ["As", 0.375, 0.125, 0.2137], ["As", 0.125, 0.875, 0.2137], ["As", 0.375, 0.625, 0.2137], ["As", 0.625, 0.375, 0.2137], ["As", 0.875, 0.125, 0.2137], ["As", 0.625, 0.875, 0.2137], ["As", 0.875, 0.625, 0.2137], ["In", 0.0, 0.25, 0.171], ["In", 0.25, 0.0, 0.171], ["In", 0.0, 0.75, 0.171], ["In", 0.25, 0.5, 0.171], ["In", 0.5, 0.25, 0.171], ["In", 0.75, 0.0, 0.171], ["In", 0.5, 0.75, 0.171], ["In", 0.75, 0.5, 0.171], ["As", 0.125, 0.125, 0.1282], ["As", 0.375, 0.375, 0.1282], ["As", 0.125, 0.625, 0.1282], ["As", 0.375, 0.875, 0.1282], ["As", 0.625, 0.125, 0.1282], ["As", 0.875, 0.375, 0.1282], ["As", 0.625, 0.625, 0.1282], ["As", 0.875, 0.875, 0.1282], ["In", 0.9912, 0.0099, 0.0882], ["In", 0.2511, 0.2482, 0.0853], ["In", 0.996, 0.5044, 0.0858], ["In", 0.2537, 0.7455, 0.0885], ["In", 0.5124, 0.9878, 0.0839], ["In", 0.7336, 0.2648, 0.085], ["In", 0.4959, 0.5059, 0.0855], ["In", 0.7523, 0.7486, 0.0826], ["As", 0.1186, 0.3742, 0.0447], ["As", 0.3793, 0.1184, 0.044], ["As", 0.1203, 0.8753, 0.0527], ["As", 0.3777, 0.6363, 0.0434], ["As", 0.6189, 0.3948, 0.0379], ["As", 0.8679, 0.1376, 0.0463], ["As", 0.6486, 0.8841, 0.0374], ["As", 0.893, 0.6342, 0.0391], ["In", 0.9727, 0.2712, 0.9998], ["In", 0.2557, 0.9757, 0.0083], ["In", 0.0373, 0.7676, 0.9964], ["In", 0.2398, 0.5115, 0.0067], ["In", 0.4827, 0.2607, 0.0018], ["In", 0.8218, 0.0071, 0.9912], ["In", 0.5173, 0.7554, 0.9988], ["In", 0.7514, 0.5283, 0.9957], ["O", 0.8545, 0.5556, 0.778], ["O", 0.0821, 0.2937, 0.7768], ["Ge", 0.3497, 0.6413, 0.5974], ["O", 0.3387, 0.6831, 0.9165], ["Ge", 0.5127, 0.9675, 0.8237], ["O", 0.5785, 0.2385, 0.956], ["Ge", 0.1253, 0.2519, 0.8211], ["O", 0.4372, 0.6927, 0.7416], ["Ge", 0.029, 0.5186, 0.5819], ["Ge", 0.6871, 0.8952, 0.6671], ["O", 0.6822, 0.7253, 0.5141], ["O", 0.9303, 0.5784, 0.8572], ["Ge", 0.8023, 0.4503, 0.7487], ["O", 0.4024, 0.2779, 0.4692], ["Ge", 0.7288, 0.3785, 0.8213], ["O", 0.3263, 0.3192, 0.9834], ["O", 0.644, 0.6152, 0.4517], ["O", 0.0016, 0.5724, 0.7197], ["Ge", 0.9597, 0.3389, 0.635], ["O", 0.8734, 0.3725, 0.8248], ["Ge", 0.1251, 0.6476, 0.4831], ["Ge", 0.4187, 0.919, 0.9376], ["O", 0.8579, 0.2423, 0.6256], ["Ge", 0.2709, 0.9207, 0.7961], ["O", 0.266, 0.247, 0.8271], ["Ge", 0.0787, 0.1434, 0.6769], ["O", 0.9818, 0.1811, 0.457], ["Ge", 0.9796, 0.4662, 0.8334], ["O", 0.2285, 0.3356, 0.556], ["Ge", 0.0118, 0.7261, 0.6404], ["O", 0.0666, 0.125, 0.8303], ["O", 0.0961, 0.6697, 0.4349], ["O", 0.3963, 0.8855, 0.8171], ["O", 0.2634, 0.7276, 0.6216], ["O", 0.6985, 0.6138, 0.5941], ["O", 0.9067, 0.4615, 0.6517], ["O", 0.3057, 0.9207, 0.9073], ["O", 0.0237, 0.1336, 0.5346], ["O", 0.4783, 0.6402, 0.6191], ["Ge", 0.6677, 0.099, 0.5376], ["Ge", 0.5924, 0.8273, 0.53], ["O", 0.1335, 0.7573, 0.91], ["O", 0.2722, 0.0599, 0.7829], ["Ge", 0.4991, 0.1767, 0.4764], ["Ge", 0.0079, 0.6661, 0.8875], ["O", 0.342, 0.2821, 0.6236], ["Ge", 0.2052, 0.6328, 0.93], ["O", 0.771, 0.5225, 0.708], ["O", 0.0279, 0.7158, 0.5099], ["Ge", 0.0596, 0.1043, 0.9318], ["O", 0.9853, 0.7824, 0.8587], ["O", 0.8792, 0.0381, 0.5904], ["Ge", 0.2458, 0.7267, 0.6695], ["O", 0.4591, 0.938, 0.7373], ["O", 0.2184, 0.1239, 0.6699], ["Ge", 0.5998, 0.7072, 0.6087], ["Ge", 0.2945, 0.9865, 0.4741], ["O", 0.6537, 0.768, 0.6487], ["Ge", 0.5977, 0.11, 0.937], ["Ge", 0.369, 0.3647, 0.7398], ["Ge", 0.2283, 0.2773, 0.9524], ["O", 0.4134, 0.2557, 0.768], ["Ge", 0.6219, 0.8096, 0.8942], ["O", 0.2608, 0.8387, 0.7564], ["O", 0.0271, 0.0357, 0.6512], ["O", 0.9248, 0.9084, 0.5315], ["O", 0.6859, 0.2487, 0.8334], ["Ge", 0.5778, 0.1252, 0.6737], ["Ge", 0.9339, 0.0785, 0.8192], ["O", 0.9499, 0.4188, 0.9049], ["O", 0.6202, 0.1038, 0.7207], ["O", 0.8848, 0.5137, 0.4611], ["Ge", 0.7404, 0.1753, 0.8707], ["O", 0.5113, 0.6065, 0.9698], ["O", 0.0219, 0.1391, 0.7219], ["Ge", 0.3304, 0.3739, 0.5869], ["O", 0.9808, 0.8393, 0.613], ["O", 0.6286, 0.1074, 0.8888], ["O", 0.0246, 0.2064, 0.9001], ["O", 0.0134, 0.7425, 0.7775], ["Ge", 0.7208, 0.2513, 0.6115], ["Ge", 0.9693, 0.2365, 0.7528], ["O", 0.0622, 0.5195, 0.7972], ["O", 0.5423, 0.4586, 0.4822], ["O", 0.6645, 0.4779, 0.8475], ["O", 0.4286, 0.0478, 0.4761], ["O", 0.2584, 0.7122, 0.4813], ["Ge", 0.0737, 0.342, 0.905], ["O", 0.3376, 0.8273, 0.684], ["O", 0.1225, 0.53, 0.5458], ["O", 0.4394, 0.1506, 0.6778], ["O", 0.5977, 0.9985, 0.6512], ["O", 0.1076, 0.7583, 0.6753], ["O", 0.6935, 0.398, 0.7743], ["O", 0.0785, 0.9891, 0.9032], ["O", 0.4959, 0.4954, 0.9026], ["Ge", 0.0268, 0.8326, 0.8158], ["Ge", 0.4505, 0.461, 0.5207], ["O", 0.7243, 0.6833, 0.9689], ["Ge", 0.3215, 0.2227, 0.6673], ["Ge", 0.8943, 0.5606, 0.6863], ["O", 0.3836, 0.8766, 0.983], ["O", 0.0709, 0.9108, 0.47], ["Ge", 0.967, 0.8369, 0.4912], ["O", 0.2205, 0.322, 0.9053], ["Ge", 0.0182, 0.2356, 0.4996], ["O", 0.8202, 0.9409, 0.6601], ["O", 0.1274, 0.5047, 0.4777], ["O", 0.3268, 0.6953, 0.553], ["O", 0.9436, 0.9436, 0.8041], ["O", 0.6175, 0.9711, 0.7896], ["Ge", 0.9256, 0.9636, 0.6284], ["O", 0.7274, 0.4874, 0.9241], ["O", 0.3186, 0.4809, 0.5044], ["Ge", 0.6294, 0.5342, 0.8904], ["O", 0.8018, 0.111, 0.5207], ["O", 0.8933, 0.3451, 0.734], ["O", 0.8933, 0.8562, 0.9733], ["O", 0.2024, 0.0867, 0.4589], ["O", 0.6245, 0.6734, 0.8798], ["O", 0.89, 0.6852, 0.6629], ["O", 0.4539, 0.376, 0.5603], ["O", 0.5222, 0.5832, 0.5353], ["Ge", 0.4207, 0.5749, 0.9348], ["O", 0.0649, 0.6158, 0.6153], ["O", 0.7551, 0.8376, 0.9089], ["O", 0.1613, 0.8804, 0.8239], ["O", 0.6322, 0.9637, 0.5256], ["O", 0.0331, 0.3817, 0.596], ["O", 0.3386, 0.8955, 0.4388], ["O", 0.0795, 0.3649, 0.8511], ["O", 0.4617, 0.1036, 0.8271], ["O", 0.8429, 0.085, 0.8568], ["O", 0.2925, 0.5118, 0.9488], ["Ge", 0.1706, 0.8921, 0.9206], ["Ge", 0.3741, 0.5702, 0.7275], ["Ge", 0.1886, 0.4247, 0.5179], ["O", 0.1895, 0.1347, 0.9555], ["O", 0.5694, 0.8135, 0.5779], ["O", 0.6439, 0.2375, 0.6529], ["O", 0.1494, 0.6444, 0.9766], ["Ge", 0.9132, 0.0451, 0.543], ["O", 0.7358, 0.4984, 0.5212], ["Ge", 0.8272, 0.3811, 0.9263], ["O", 0.3041, 0.5075, 0.6025], ["Ge", 0.5977, 0.9748, 0.7412], ["O", 0.6696, 0.1441, 0.5843], ["O", 0.1138, 0.5648, 0.8986], ["Ge", 0.8329, 0.4125, 0.489], ["O", 0.8554, 0.8246, 0.462], ["O", 0.4637, 0.0533, 0.9379], ["O", 0.3025, 0.4819, 0.7597], ["O", 0.148, 0.899, 0.9689], ["O", 0.8945, 0.5434, 0.5677], ["O", 0.5271, 0.8234, 0.9316], ["O", 0.5776, 0.9031, 0.8611], ["Ge", 0.8185, 0.7617, 0.9447], ["O", 0.8843, 0.1602, 0.7826], ["O", 0.5919, 0.1379, 0.4408], ["O", 0.8476, 0.3792, 0.9749], ["O", 0.9609, 0.1096, 0.9672], ["O", 0.1481, 0.3009, 0.4915], ["O", 0.9281, 0.6795, 0.9288], ["Ge", 0.3806, 0.8221, 0.7302], ["O", 0.7428, 0.3198, 0.4712], ["O", 0.464, 0.4575, 0.7175], ["O", 0.2882, 0.3127, 0.7035], ["O", 0.2778, 0.9154, 0.5167], ["Ge", 0.337, 0.7835, 0.5157], ["Ge", 0.9872, 0.6057, 0.7674], ["Ge", 0.7597, 0.5047, 0.5722], ["O", 0.4739, 0.8036, 0.5027], ["O", 0.281, 0.6033, 0.6916], ["Ge", 0.3563, 0.1646, 0.8009], ["O", 0.5712, 0.1879, 0.5184], ["O", 0.9346, 0.3456, 0.516], ["O", 0.0554, 0.2791, 0.6638], ["O", 0.689, 0.024, 0.9588], ["O", 0.7116, 0.3799, 0.5889], ["Ge", 0.6283, 0.5918, 0.5007], ["O", 0.6752, 0.8796, 0.716], ["O", 0.0911, 0.3373, 0.9586], ["O", 0.782, 0.2584, 0.9082]]}, "definitions": "The barrier for holes is the channel's valence edge less the insulator's, and that for electrons is the insulator's conduction edge less the channel's. By our own rule, the glass's valence edge passes over one filled level for every 20 anions, which in oxides usually puts it 0.2 to 0.7 eV under the highest, and with nitrogen can put it further. Its conduction edge passes over up to as many empty levels that are spread over fewer than ten atoms.", "run_times": ["r²SCAN and HSE06 on the channel's crystal in our DFT code (8 atoms): 52 s on 16 vCPUs (AMD EPYC).", "melt, quench and vibrations of the glass with PET-MAD, 6 runs (114 atoms): 2,234 to 2,953 s each on 4 vCPUs (AMD EPYC).", "r²SCAN relaxation of the glass in our DFT code, 6 runs (114 atoms): 148 to 634 s each on 16 vCPUs (AMD EPYC, Intel Xeon).", "levels of the glass in our DFT code, once with HSE06 and twice with dielectric-dependent PBE0, 6 runs (114 atoms): 408 to 4,064 s each on 16 vCPUs (AMD EPYC, Intel Xeon).", "melt and quench of the insulator on the channel with PET-MAD, 10 runs (271 atoms): 873 to 1,873 s each on 16 vCPUs (AMD EPYC, Intel Xeon).", "r²SCAN relaxation of the stack in our DFT code, 10 runs (271 atoms): 337 to 952 s each on 16 vCPUs (AMD EPYC, Intel Xeon)."]}